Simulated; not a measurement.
{"formula": "Fr2KTlCl6", "space_group": "Fm-3m", "property": "spin–orbit splittings at the band edges", "method": {"name": "r²SCAN with spin–orbit coupling", "program": "dft", "known_error": "In our tests on 11 semiconductors with no atom heavier than tellurium, r²SCAN's split-off energies were typically 5% under the measured ones (in Carrier and Wei, arXiv:cond-mat/0403409), while its gaps are usually too narrow, and its spin splittings have had only one test against measurement (Sakano et al., arXiv:1205.3005)."}, "notes": ["The bands, and so the gap, were made self-consistent with spin–orbit coupling, with no atom moved.", "The crystal has an inversion, which with time reversal keeps every level twofold, so no band's spins are split.", "The remaining notes are on the crystal's structure and ground state.", "Nearly all the compounds of Fr from which the hull is built are copies of like elements' compounds, so a missing competing phase is likelier than usual.", "The gap of a halide in r²SCAN+rVV10 is typically 25 to 35% too narrow, by our tests."], "structure": {"cell": {"a": 11.021}, "sites": [["Fr", "8c", 0.25, 0.25, 0.25], ["K", "4a", 0, 0, 0], ["Tl", "4b", 0.5, 0.5, 0.5], ["Cl", "24e", 0.2657, 0, 0]], "relaxed_in": "r²SCAN+rVV10", "starting_structure": "a guess, made by putting other elements into another crystal's structure, with its cell estimated from like compounds, by learned potentials and a fit to DFT's volumes"}, "values": {"r²SCAN_gap_without_the_coupling_eV": 2.92, "r²SCAN_gap_with_the_coupling_eV": 2.92, "valence_top_at": "Γ", "conduction_bottom_at": "Γ", "valence_spin_splitting_meV": 0, "valence_spin_splitting_coefficient_α_eV_Å": 0, "conduction_spin_splitting_meV": 0, "conduction_spin_splitting_coefficient_α_eV_Å": 0}, "ground_state": {"method": "r²SCAN+rVV10", "program": "dft", "energy_above_hull_meV_per_atom": 2, "magnetic_order": "none"}, "notes_on_the_results": {"notes": ["Without the coupling, the valence edge at Γ is a threefold level. With it, the second pair of levels there lies under 1 meV lower than the first, and the third 67 meV lower. The closest fit to one threefold level has a split-off energy of 67 meV. That doesn't count as a value, since without the coupling another level lies only 273 meV beyond it, and may be among those pairs.", "Without the coupling, the conduction edge isn't a threefold level that lies clear of the other bands, so it gets no split-off energy."]}, "run_times": {"this_property": ["r²SCAN single point, 2 runs (10 atoms): 7 s (3×3×3 k-mesh) and 12 s (5×5×5 k-mesh) on 4 vCPUs (Intel Xeon).", "r²SCAN single point with band energies, 2 runs (10 atoms, 3×3×3 k-mesh): 9 s (bands at 5 k-points) and 14 s (bands at 20 k-points) on 4 vCPUs (Intel Xeon).", "r²SCAN+SOC single point with band energies (10 atoms, 3×3×3 k-mesh, with a search for the band edges over many further k-points): 84 s on 16 vCPUs (Intel Xeon).", "Together these used 25 vCPU-minutes."]}}